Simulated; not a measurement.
{"formula": "KLi2PS4", "space_group": "I-42m", "property": "relaxed structure and formation energy", "method": {"name": "r²SCAN", "program": "dft", "known_error": "On compounds other than oxides and halides in our tests, it missed measured formation enthalpies by 0.06 eV per atom and volumes by 1.6% on average. Its competing phases and elements may have used any of our builds. Put on one zero, their energies agreed within 0.13 meV per atom in nine of ten, but about one magnetic run in fifty ended in another state."}, "notes": ["A learned potential took the relaxation's first steps, and DFT finished it. No distortion of lower symmetry was looked for, except any that an order of spins or orbitals brings, so the crystal may be unstable against one.", "The hull is built from a list of measured and predicted phases of these elements, in the same method. Most of those were relaxed by a learned potential and then loosely by DFT, which in a few left the potential's cell as it was.", "The formation energy is relative to bcc K, bcc Li, black P (measured enthalpies usually start from red P or else from white P, which lies higher) and orthorhombic S₈.", "Our list of phases has no other structure of this formula, so none was compared.", "The gap in r²SCAN is typically 20 to 30% too narrow, by our tests."], "values": {"formation_energy_eV_per_atom": -1.133, "energy_above_hull_meV_per_atom": 0, "cohesive_energy_eV_per_atom": 3.53, "band_gap_eV": 2.81, "gap_is_direct": true, "least_direct_gap_eV": 2.81, "density_g_per_cm3": 2.06, "volume_Å3_per_atom": 21.43, "magnetic_order": "none", "dimensions_of_bonding": 3, "is_polar": false, "nearest_neighbours_Å": {"P–S": 2.05, "Li–S": 2.53, "K–S": 3.14}, "neighbours": {"K": "8 S (4 at 3.14 and 4 at 3.35 Å) [KS₈ triangular dodecahedron]", "Li": "4 S at 2.53 Å [LiS₄, with angles of 97 and 140°]", "P": "4 S at 2.05 Å", "S": "1 P at 2.05 Å, 2 Li at 2.53 Å and 2 K at 3.14 and 3.35 Å"}, "shortest_distances_of_other_pairs_Å": {"K–Li": 3.83}, "lowest_mixture_of_other_formulas": [{"formula": "Li3PS4", "space_group": "Pmn2_1", "share_of_atoms": 0.667, "formation_energy_eV_per_atom": -1.08, "structure_is_from": "OQMD"}, {"formula": "K3PS4", "space_group": "Pnma", "share_of_atoms": 0.333, "formation_energy_eV_per_atom": -1.186, "structure_is_from": "the Materials Project"}], "energy_above_that_mixture_meV_per_atom": -18}, "structure": {"cell": {"a": 6.496, "c": 8.127}, "sites": [["K", "2a", 0, 0, 0], ["Li", "4d", 0, 0.5, 0.25], ["P", "2b", 0, 0, 0.5], ["S", "8i", 0.1833, 0.1833, 0.3557]], "relaxed_in": "r²SCAN", "before_relaxation": {"source": "a calculated one, made by putting other elements into a structure from the Materials Project or the Crystallography Open Database and relaxing it with the learned potential PET-OMat", "space_group": "I-42m", "cell": {"a": 6.495, "c": 8.331}, "sites": [["K", "2a", 0, 0, 0], ["Li", "4d", 0, 0.5, 0.25], ["P", "2b", 0, 0, 0.5], ["S", "8i", 0.1835, 0.1835, 0.3575]]}}, "notes_on_the_results": {"notes": ["Through its 4 S, Li shares corners with 4 Li (Li–S–Li 131°) and 4 P. Through its 4 S, P shares corners with 8 Li. That count leaves out K.", "The relaxed crystal is itself among the listed phases, one from Alexandria.", "No moments survive from a start with parallel spins.", "The band gap is direct, at the zone-boundary point k = (0, 0, 1). Here k is in the reciprocal axes of the conventional cell."]}, "run_times": {"relaxation_and_ground_state": ["The learned potential PET-MAD, first guess at the structure, which DFT may not use (8 atoms): 10 s on 4 vCPUs (Intel Xeon).", "r²SCAN single point, 2 runs (8 atoms): 5 s (75 k-points, spin-polarised) and 7 s (6×6×6 k-mesh) on 4 vCPUs (AMD EPYC).", "r²SCAN relaxation (8 atoms, 75 k-points, 5 steps): 6 s on 4 vCPUs (AMD EPYC).", "r²SCAN single point with band energies, 3 runs (8 atoms, 75 k-points): from 4 s (bands at 17 k-points) to 12 s (bands at 59 k-points) on 4 vCPUs (AMD EPYC), summing to 27 s.", "Together these used 3.7 vCPU-minutes."]}}